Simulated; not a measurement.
{"formula": "Ba2IrTaO6", "space_group": "Fm-3m", "property": "lattice thermal conductivity", "of": {"temperature_K": 600}, "method": {"name": "the phonons' Boltzmann equation with three-phonon, four-phonon and isotope scattering, and wave-like tunnelling between branches, on forces from r²SCAN", "program": "The DFT code, phono3py 4.13 and FourPhonon 1.3, with our own scripts for the force constants", "known_error": "In our test of r²SCAN near 300 K on 44 crystals that are bonded in three dimensions, it lay typically 13% above single crystals' measured values and 50% above polycrystals', and one in ten was off by a factor of 2."}, "notes": ["The crystal is taken as perfectly ordered, and any mixing of its elements on one kind of site, as in a solid solution, would usually lower the conductivity, and greatly if their masses differ widely.", "The conductivity is a mean over directions, for the perfect lattice as it is at 0 K, whether or not that survives to this temperature.", "The force constants were fitted to the forces in 52 randomly displaced supercells, with Born charges found by perturbation theory with r²SCAN.", "The strongest bonds set the cubic forces' share, which says little of a loosely held atom.", "The carriers' medians are weighted by the heat that each mode carries, and that of the free path needn't be the product of the other two. These medians follow whichever modes still carry the heat, so more scattering can raise them.", "Branches are counted from the lowest at each wavevector.", "The phonons' mesh has 729 wavevectors, and a listed mode's share of the heat is that of all its equivalent wavevectors together. The modes nearest Γ also stand for the longer waves that the mesh misses, so their shares, and those of the lowest frequencies, depend on the mesh.", "Tunnelling between branches is in the conductivity, and is left out of the shares of the heat and of the medians.", "Wavevectors q are in the reciprocal axes of the conventional cell.", "The values leave out spin–orbit coupling.", "The remaining notes are on the crystal's structure and ground state.", "In our tests on compounds of Rh, Ir, Pd, Pt or Au with oxygen or a halogen, the gap in r²SCAN was typically 30 to 50% narrower than HSE06's, which may itself be too wide.", "With spin–orbit coupling a gap in r²SCAN is usually too narrow, so it needn't be nearer the real one than the gap without."], "values": {"conductivity_W_per_m_K": 4.9, "isotopically_pure_conductivity_W_per_m_K": 5.0, "conductivity_in_100_nm_grains_W_per_m_K": 4.1, "frequency_below_which_heat_is_carried_in_100_nm_grains_cm-1": {"50%": 109, "90%": 326}, "percent_of_heat_by_the_lowest_three_branches_in_100_nm_grains": 48, "lattice_thermal_diffusivity_mm2_per_s": 1.7, "isochoric_heat_capacity_MJ_per_m3_K": 2.91, "heat_carriers": {"median_free_path_nm": 9.5, "median_speed_km_per_s": 2.8, "median_lifetime_ps": 4.2, "percent_of_heat_capacity_that_carries_half_the_heat": 2.2}, "frequency_below_which_heat_is_carried_cm-1": {"50%": 85, "90%": 309}, "percent_of_heat_by_frequency_cm-1": {"0 to 50": 27, "50 to 100": 28, "100 to 150": 14, "150 to 200": 10, "200 to 250": 5, "250 to 300": 5, "300 to 350": 4, "350 to 400": 3, "over 400": 4}, "percent_of_heat_by_branch": {"1": 19, "2": 17, "3": 20, "4": 2, "5": 1, "6": 2, "7 to 30": 38}, "modes_that_carry_the_most_heat": [{"branch": 3, "at": "q = (1/9, 1/9, 1/9)", "equivalent_wavevectors": 8, "frequency_cm-1": 44, "speed_km_per_s": 5.5, "lifetime_ps": 16, "percent_of_heat": 6.7}, {"branch": 1, "at": "q = (1/9, 1/9, 1/9)", "equivalent_wavevectors": 8, "frequency_cm-1": 27, "speed_km_per_s": 3.3, "lifetime_ps": 25, "percent_of_heat": 3.9}, {"branch": 2, "at": "q = (1/9, 1/9, 1/9)", "equivalent_wavevectors": 8, "frequency_cm-1": 27, "speed_km_per_s": 3.3, "lifetime_ps": 25, "percent_of_heat": 3.9}, {"branch": 3, "at": "q = (1/3, 1/9, 1/9)", "equivalent_wavevectors": 24, "frequency_cm-1": 85, "speed_km_per_s": 5.0, "lifetime_ps": 4.8, "percent_of_heat": 3.6}, {"branch": 3, "at": "q = (2/9, 0, 0)", "equivalent_wavevectors": 6, "frequency_cm-1": 56, "speed_km_per_s": 5.8, "lifetime_ps": 10, "percent_of_heat": 3.3}, {"branch": 3, "at": "q = (2/9, 2/9, 0)", "equivalent_wavevectors": 12, "frequency_cm-1": 72, "speed_km_per_s": 5.3, "lifetime_ps": 7.2, "percent_of_heat": 3.2}, {"branch": 1, "at": "q = (2/9, 0, 0)", "equivalent_wavevectors": 6, "frequency_cm-1": 26, "speed_km_per_s": 2.9, "lifetime_ps": 32, "percent_of_heat": 2.6}, {"branch": 2, "at": "q = (2/9, 0, 0)", "equivalent_wavevectors": 6, "frequency_cm-1": 26, "speed_km_per_s": 2.9, "lifetime_ps": 32, "percent_of_heat": 2.6}], "heat_capacity_weighted_anharmonic_linewidth_percent_of_frequency": 3.3, "cubic_forces_at_classical_thermal_displacements_percent_of_harmonic": 21, "four_phonon_percent_of_heat_carrying_phonons_scattering": 9, "tunnelling_percent_of_conductivity": 10}, "structure": {"cell": {"a": 8.116}, "sites": [["Ba", "8c", 0.25, 0.25, 0.25], ["Ir", "4a", 0, 0, 0], ["Ta", "4b", 0.5, 0.5, 0.5], ["O", "24e", 0.255, 0, 0]], "relaxed_in": "r²SCAN", "starting_structure": "a calculated one from the Alexandria database"}, "ground_state": {"method": "r²SCAN", "program": "dft", "energy_above_hull_meV_per_atom": 16, "magnetic_order": "none"}, "notes_on_the_results": {"notes": ["The conductivity would be 9% higher without four-phonon scattering, and unchanged in the relaxation-time approximation.", "Our own correction for the longest sound waves, which phono3py's mesh samples poorly, gives 10% of the conductivity.", "The grains' walls are taken to scatter every phonon. The conductivity in grains includes 0.49 W/(m K) of tunnelling, which was calculated again with the walls' scattering added to the modes' widths.", "Tunnelling isn't calculated again for the mean values without four-phonon scattering and with one isotope of each element, but is held at 0.49 W/(m K).", "By the fitted force constants, the lowest optical mode at Γ is 124 cm⁻¹, with 100% of its kinetic energy on Ba; and the lowest mode of the waves that double the cell, at L, is 87 cm⁻¹, moving the atoms mostly across the wavevector, with 71% of its kinetic energy on Ba and 25% on Ta. A mode can be low because its atoms are heavy, so these shares needn't show which atom is held most loosely.", "A separate calculation of its harmonic spectrum, by frozen waves, found no imaginary mode at its own wavevectors."]}, "run_times": {"this_property": ["Drawing of randomly displaced supercells: 1 s on 4 vCPUs (AMD EPYC).", "r²SCAN single point, 24 runs: from 8 s (50 atoms, 9 k-points) to 16 s (50 atoms, 16 k-points) on 16 vCPUs (AMD EPYC), summing to 4.4 min.", "r²SCAN single point, 32 runs: from 15 s (30 atoms, 12 k-points) to 30 s (50 atoms, 2×2×2 k-mesh) on 4 vCPUs (AMD EPYC), summing to 12 min.", "r²SCAN DFPT permittivity and Born charges with their ground state (10 atoms, 5×5×5 k-mesh, further k-points of its own for the field's response): 32 s on 4 vCPUs (AMD EPYC).", "phono3py and FourPhonon, phonon Boltzmann transport with three-phonon scattering and randomly sampled four-phonon processes, after a fit of force constants to given forces (10 atoms, 729 three-phonon q-points): 40 s on 16 vCPUs (Intel Xeon).", "Together these used 2.2 vCPU-hours."]}}